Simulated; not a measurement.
{"material": "amorphous Nb₀.₇Ga₀.₃O₂.₂ on 4H-SiC", "family": "amorphous insulators on GaN and silicon carbide", "design": {"channel": "4H-SiC", "host": "Nb", "guest": "Ga", "share": 0.3, "nitrogen": 0}, "what": "one cell of amorphous Nb₀.₇Ga₀.₃O₂.₂", "formula": "Ga9Nb21O66", "method": "Quenched from the melt with the learned potential PET-MAD, which also gave the vibrations, and relaxed with its cell in r²SCAN (our DFT code). The gap with vibrations is from one snapshot, so its difference from the gap at rest is noisy. A gap is at Γ. It passes over one filled level for every 20 anions, and up to as many empty ones that are spread over fewer than ten atoms. The number of empty levels that are passed over is 1 in r²SCAN, 1 in HSE06, and in dielectric-dependent PBE0 1 at rest and 3 in the snapshot. So those four gaps may not all end on the same level. With 1 empty level passed over in each, and the same filled ones, the gaps would be 3.55, 4.62, 5.51 and 5.37 eV. Our DFT code is version 0.2.0, and VASP is version 6.6.1, in our patched build r10. PET-MAD gives forces in two ways, as the gradient of its energy and by a quicker direct prediction, which needn't agree with it. This cell was quenched with the gradient, and the glasses in the method's own check against measurements with the direct forces. The optical permittivity is from r²SCAN in VASP.", "check_against_measurements": {"summary": "Barriers for holes were compared with 18 photoemission values from three groups, mostly of simple oxides on GaN. A change of insulator within one group's values was 0.63 eV off, against 1.03 eV for predicting no change, but among the metal oxides alone it was hardly better than predicting no change. Barriers for electrons failed the same check (1.6 eV off, no better than no change), and oxynitrides, the interface's own dipole and the other properties are unchecked.", "properties": {"barrier for holes": {"bar": "missed, with an error in a change of 0.63 eV, where 0.5 was allowed and predicting no change gives 1.03", "least_change_taken_as_resolved": "0.65 eV"}}, "failed": {"barrier for electrons": "an error in a change of 1.63 eV, against a bar of 0.50 and 1.60 for predicting no change"}}, "known_limit": "Against 12 measured cases on GaN and SiC, ten of this method's conduction edges were within about 0.8 eV, as often high as low. MgO's was about 3 eV too low, and that of an oxide of Al and Ti 1.5 eV too high. So a change in the barrier for electrons between insulators was no better than predicting none.", "caveats": ["By our own rule, a cell is partly crystallised if its cations' strongest Bragg peak is over half a perfect crystal's. Glassy ones have 0.15 to 0.4 of it, and some lie between.", "The hybrid's gaps of these glasses can miss those of real films by about 2 eV either way. Silica's is 9.9 eV against a measured 8.9 (Afanas'ev and Stesmans, 2000), and MgO's barriers on GaN are 2.3 eV for holes and 0.1 for electrons, against a measured 1.2 and 2.8 (Supardan and colleagues, 2019)."], "quench_ps": 13.8, "partly_crystallised": false, "density_g_cm3": 4.008, "optical_permittivity_zz": 3.802, "gap_ev": {"r2scan": 3.555, "hse06": 4.619, "dielectric_dependent_pbe0": 5.507, "dielectric_dependent_pbe0_with_vibrations": 5.514}, "cations": {"Ga": {"anions_around": 4.556, "median_bond_angstrom": 1.875}, "Nb": {"anions_around": 5.381, "median_bond_angstrom": 1.94}}, "largest_force_left_ev_angstrom": 0.026, "structure_from_learned_potential": {"lattice_angstrom": [[11.566, 0.0, 0.0], [0.0, 11.566, 0.0], [0.0, 0.0, 11.566]], "sites_fractional": [["O", 0.775, 0.9057, 0.3244], ["O", 0.1211, 0.9083, 0.9408], ["Ga", 0.549, 0.128, 0.4236], ["Ga", 0.8871, 0.3376, 0.3398], ["O", 0.6933, 0.1905, 0.4258], ["O", 0.0627, 0.1375, 0.1573], ["O", 0.5562, 0.9807, 0.9426], ["O", 0.2814, 0.7696, 0.3473], ["Nb", 0.1542, 0.0563, 0.0334], ["Ga", 0.6198, 0.8757, 0.3074], ["O", 0.2795, 0.3667, 0.3606], ["Nb", 0.8404, 0.3949, 0.0429], ["O", 0.0596, 0.7228, 0.1048], ["Ga", 0.323, 0.6586, 0.8821], ["O", 0.0439, 0.7588, 0.3392], ["O", 0.771, 0.5735, 0.8425], ["Nb", 0.0538, 0.0925, 0.3088], ["O", 0.6084, 0.5765, 0.5261], ["O", 0.5472, 0.9664, 0.4133], ["O", 0.6899, 0.3078, 0.66], ["Nb", 0.1622, 0.4725, 0.3638], ["O", 0.8466, 0.1016, 0.6362], ["O", 0.5741, 0.4108, 0.8698], ["Nb", 0.2599, 0.9232, 0.817], ["Nb", 0.468, 0.9395, 0.5778], ["O", 0.3256, 0.9447, 0.5147], ["Ga", 0.0575, 0.6145, 0.9918], ["O", 0.6542, 0.9556, 0.693], ["O", 0.7839, 0.4637, 0.3682], ["O", 0.8914, 0.9752, 0.8332], ["O", 0.8438, 0.3269, 0.1848], ["O", 0.2957, 0.712, 0.1338], ["Ga", 0.9703, 0.8628, 0.9169], ["Nb", 0.1559, 0.7796, 0.2152], ["Nb", 0.3162, 0.2342, 0.2506], ["O", 0.8332, 0.7781, 0.7191], ["O", 0.9333, 0.1781, 0.3596], ["Nb", 0.7625, 0.5765, 0.4742], ["O", 0.8725, 0.8505, 0.0448], ["O", 0.0544, 0.5917, 0.7173], ["Nb", 0.6151, 0.5704, 0.9168], ["Nb", 0.3207, 0.53, 0.1067], ["Nb", 0.9204, 0.8543, 0.3985], ["Nb", 0.549, 0.3333, 0.7357], ["O", 0.3457, 0.6159, 0.5262], ["O", 0.8484, 0.5551, 0.6083], ["O", 0.0417, 0.1212, 0.9423], ["O", 0.5004, 0.7779, 0.5961], ["O", 0.4494, 0.8573, 0.1739], ["O", 0.3917, 0.8052, 0.9324], ["O", 0.8268, 0.7098, 0.415], ["O", 0.415, 0.9558, 0.739], ["O", 0.8904, 0.3265, 0.5106], ["O", 0.0328, 0.3971, 0.3237], ["Nb", 0.5832, 0.0572, 0.8006], ["Ga", 0.8215, 0.9463, 0.6859], ["O", 0.3186, 0.3738, 0.1369], ["O", 0.61, 0.7184, 0.0026], ["Nb", 0.8879, 0.6382, 0.7509], ["O", 0.2037, 0.1562, 0.3441], ["O", 0.4267, 0.5637, 0.2306], ["O", 0.2836, 0.0448, 0.927], ["O", 0.8218, 0.0845, 0.0658], ["O", 0.4848, 0.1933, 0.7881], ["O", 0.966, 0.4926, 0.024], ["O", 0.1481, 0.7703, 0.571], ["O", 0.4305, 0.5654, 0.982], ["O", 0.2245, 0.7635, 0.7931], ["O", 0.4689, 0.4299, 0.643], ["O", 0.9771, 0.7062, 0.8854], ["O", 0.9534, 0.9578, 0.2526], ["O", 0.5583, 0.7354, 0.3379], ["O", 0.7025, 0.4847, 0.0369], ["O", 0.8912, 0.8969, 0.546], ["O", 0.0717, 0.969, 0.4329], ["Nb", 0.4101, 0.7219, 0.2702], ["Nb", 0.4724, 0.6134, 0.6183], ["O", 0.1873, 0.5601, 0.2305], ["O", 0.2814, 0.1458, 0.1236], ["O", 0.7141, 0.1254, 0.8446], ["Nb", 0.8163, 0.9524, 0.1482], ["O", 0.1673, 0.9334, 0.1688], ["Nb", 0.1886, 0.634, 0.6363], ["Nb", 0.7853, 0.222, 0.5553], ["O", 0.8559, 0.2844, 0.9293], ["Ga", 0.8756, 0.124, 0.9155], ["O", 0.457, 0.1893, 0.3112], ["O", 0.1381, 0.5329, 0.513], ["O", 0.6525, 0.9131, 0.1503], ["O", 0.3288, 0.5914, 0.7341], ["Ga", 0.171, 0.9249, 0.5458], ["O", 0.5502, 0.6244, 0.7787], ["O", 0.2098, 0.5727, 0.9709], ["O", 0.1741, 0.98, 0.6972], ["Nb", 0.5177, 0.8479, 0.0267], ["O", 0.5127, 0.1045, 0.5786]]}, "structure_after_r2scan": {"lattice_angstrom": [[11.063, 0.529, -0.215], [0.529, 11.739, 0.2], [-0.215, 0.2, 11.629]], "sites_fractional": [["O", 0.7861, 0.8763, 0.3087], ["O", 0.1229, 0.9066, 0.9419], ["Ga", 0.5586, 0.1095, 0.4189], ["Ga", 0.8913, 0.3601, 0.3478], ["O", 0.7048, 0.1649, 0.4247], ["O", 0.0615, 0.1319, 0.1659], ["O", 0.5798, 0.9754, 0.937], ["O", 0.3174, 0.7247, 0.3537], ["Nb", 0.1518, 0.0495, 0.0359], ["Ga", 0.6178, 0.8735, 0.3], ["O", 0.3017, 0.3445, 0.3647], ["Nb", 0.8445, 0.3973, 0.0542], ["O", 0.0767, 0.7204, 0.1007], ["Ga", 0.3235, 0.6162, 0.8637], ["O", 0.0648, 0.7607, 0.3338], ["O", 0.7547, 0.598, 0.848], ["Nb", 0.0594, 0.0933, 0.3195], ["O", 0.5357, 0.5981, 0.4541], ["O", 0.5637, 0.9496, 0.4231], ["O", 0.6833, 0.2876, 0.6275], ["Nb", 0.1806, 0.4579, 0.3591], ["O", 0.8781, 0.114, 0.6458], ["O", 0.6096, 0.4167, 0.8452], ["Nb", 0.263, 0.9242, 0.8306], ["Nb", 0.4714, 0.9437, 0.5858], ["O", 0.3253, 0.9129, 0.5274], ["Ga", 0.0503, 0.6142, 0.9914], ["O", 0.6512, 0.9917, 0.6838], ["O", 0.7845, 0.4987, 0.357], ["O", 0.8811, 0.9791, 0.8362], ["O", 0.846, 0.3308, 0.198], ["O", 0.332, 0.6907, 0.1433], ["Ga", 0.9679, 0.8573, 0.9145], ["Nb", 0.1776, 0.7656, 0.2139], ["Nb", 0.3243, 0.2169, 0.242], ["O", 0.8163, 0.803, 0.7078], ["O", 0.9425, 0.1893, 0.3858], ["Nb", 0.7287, 0.6163, 0.44], ["O", 0.8781, 0.8606, 0.0493], ["O", 0.9913, 0.5843, 0.6763], ["Nb", 0.6081, 0.5694, 0.9192], ["Nb", 0.3352, 0.5172, 0.1122], ["Nb", 0.9325, 0.855, 0.405], ["Nb", 0.5599, 0.3374, 0.7224], ["O", 0.3261, 0.6637, 0.5891], ["O", 0.7269, 0.5968, 0.6109], ["O", 0.0261, 0.12, 0.9492], ["O", 0.5395, 0.7825, 0.5991], ["O", 0.4815, 0.8269, 0.2055], ["O", 0.3785, 0.8706, 0.9822], ["O", 0.8569, 0.7074, 0.4488], ["O", 0.4214, 0.9662, 0.7444], ["O", 0.8814, 0.3499, 0.509], ["O", 0.0458, 0.3934, 0.3184], ["Nb", 0.5738, 0.07, 0.8042], ["Ga", 0.8264, 0.9661, 0.6816], ["O", 0.3221, 0.362, 0.1404], ["O", 0.5957, 0.719, 0.9955], ["Nb", 0.842, 0.6528, 0.7235], ["O", 0.2186, 0.1437, 0.3434], ["O", 0.4685, 0.528, 0.2257], ["O", 0.264, 0.0624, 0.9162], ["O", 0.8093, 0.0948, 0.0663], ["O", 0.4728, 0.2119, 0.7701], ["O", 0.9633, 0.4973, 0.036], ["O", 0.0992, 0.7693, 0.5837], ["O", 0.438, 0.543, 0.9782], ["O", 0.277, 0.7644, 0.8159], ["O", 0.479, 0.4547, 0.6376], ["O", 0.9743, 0.7063, 0.8725], ["O", 0.9486, 0.9746, 0.2661], ["O", 0.6349, 0.7129, 0.322], ["O", 0.6902, 0.4859, 0.0456], ["O", 0.8742, 0.9237, 0.5324], ["O", 0.0796, 0.9625, 0.4359], ["Nb", 0.4556, 0.6769, 0.2855], ["Nb", 0.4853, 0.6328, 0.6099], ["O", 0.2042, 0.5529, 0.2317], ["O", 0.2841, 0.1328, 0.1198], ["O", 0.7022, 0.1514, 0.8399], ["Nb", 0.8165, 0.9621, 0.1491], ["O", 0.1787, 0.9187, 0.1697], ["Nb", 0.1514, 0.6172, 0.6294], ["Nb", 0.8099, 0.2166, 0.5365], ["O", 0.8513, 0.294, 0.9422], ["Ga", 0.8583, 0.1319, 0.9164], ["O", 0.4793, 0.1635, 0.2847], ["O", 0.1589, 0.5219, 0.5042], ["O", 0.6417, 0.9459, 0.153], ["O", 0.2366, 0.545, 0.7538], ["Ga", 0.1681, 0.9042, 0.5627], ["O", 0.4951, 0.6242, 0.7837], ["O", 0.2138, 0.5645, 0.9831], ["O", 0.1644, 0.9682, 0.703], ["Nb", 0.5274, 0.8598, 0.0421], ["O", 0.4719, 0.1033, 0.5485]]}, "run_times": ["r²SCAN and HSE06 on the channel's crystal in our DFT code (8 atoms): 8 s on 16 vCPUs (Intel Xeon).", "melt and quench of the insulator on the channel with PET-MAD, 10 runs (276 atoms): 643 to 1,804 s each on 16 vCPUs (AMD EPYC, Intel Xeon).", "r²SCAN relaxation of the stack in our DFT code, 10 runs (372 atoms): 258 to 443 s each on 16 vCPUs (AMD EPYC, Intel Xeon).", "melt, quench and vibrations of the glass with PET-MAD, on its energy's gradient, 6 runs (96 atoms): 2,752 to 3,851 s each on 4 vCPUs (AMD EPYC).", "r²SCAN relaxation of the glass in our DFT code, 6 runs (96 atoms): 265 to 511 s each on 16 vCPUs (AMD EPYC, Intel Xeon).", "levels of the glass in our DFT code, once with HSE06 and twice with dielectric-dependent PBE0, 6 runs (96 atoms): 219 to 390 s each on 16 vCPUs (AMD EPYC, Intel Xeon)."]}